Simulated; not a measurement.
{"formula": "CuUCl6", "space_group": "C2/m", "property": "electric field gradients and quadrupole couplings", "method": {"name": "r²SCAN+U+rVV10 (U = 3 eV on Cu)", "program": "dft", "known_error": "In our tests on 74 crystals, none a known magnet or with a U, 83 quadrupole couplings lay typically 10% from the measured ones, but small ones can be far off, and in four salts with nearly degenerate d orbitals Fe's Mössbauer splittings were mostly 1.6 to 3 times too large."}, "notes": ["The gradients are for atoms at rest. Vzz is the tensor's principal value of largest size. A coupling is the size of eQVzz/h, for the isotope's tabulated quadrupole moment Q (Stone, IAEA, INDC(NDS)-0833, 2021). A site's number counts its element's sites in the structure's order.", "Spin–orbit coupling is left out, which can move the gradients at and beside U. In our tests it moved some heavy elements' by next to nothing, and Bi's in Bi₂Se₃ by over half.", "The gradients are those of the magnetic state, whose order, uneven filling of the orbitals or slight distortion can give a site a gradient or an asymmetry that the structure's symmetry forbids. Where it makes a site's atoms differ, the largest is given. An NQR line leaves out the hyperfine field of that order, which would split it.", "The remaining notes are on the crystal's structure and ground state.", "The crystal lies 15 meV per atom above another structure of this formula, one built by analogy with a form of RbUCl₆, in space group Cm.", "A partly filled 5f shell has several states in r²SCAN, and a calculation can end in one that is up to 0.1 eV per atom above the lowest, with another gap and another ranking of the magnetic orders. In our tests against measurement, r²SCAN bound uranium's fluorides and chlorides too strongly, by 0.06 to 0.24 eV per atom, and most at its highest valences.", "The ground state's moments on uranium are the spins alone, without the orbital moments that spin–orbit coupling brings. The real moments on uranium, and their order, may be quite different, or they may vanish.", "r²SCAN puts the filled 5f levels of uranium too high and the empty ones too low, so the real gap may be much wider than r²SCAN's, as it was by 1.5 to 2 eV in our tests of three dioxides.", "With spin–orbit coupling a gap in r²SCAN+U+rVV10 is usually too narrow, so it needn't be nearer the real one than the gap without.", "r²SCAN+U+rVV10 can choose the wrong magnetic order, or give one to a crystal that really has none."], "caution": "Some of these results are doubtful; see the notes after them.", "values": {"sites": {"Cu": {"Vzz_1e21_V_per_m2": 2.06, "asymmetry": 0.29, "Vzz_axis": "towards a neighbouring Cl", "isotope": "63Cu", "quadrupole_coupling_size_MHz": 11.0, "highest_NQR_line_MHz": 5.56}, "U": {"Vzz_1e21_V_per_m2": null}, "Cl1": {"Vzz_1e21_V_per_m2": 8.54, "asymmetry": 0.05, "isotope": "35Cl", "quadrupole_coupling_size_MHz": 16.9, "highest_NQR_line_MHz": 8.43}, "Cl2": {"Vzz_1e21_V_per_m2": -6.03, "asymmetry": 0.25, "isotope": "35Cl", "quadrupole_coupling_size_MHz": 11.9, "highest_NQR_line_MHz": 6.02}}}, "structure": {"cell": {"a": 6.241, "b": 11.01, "c": 6.239, "beta": 110.77}, "sites": [["Cu", "2a", 0, 0, 0], ["U", "2d", 0, 0.5, 0.5], ["Cl", "4i", 0.2549, 0, 0.7445], ["Cl", "8j", 0.2428, 0.1614, 0.2422]], "relaxed_in": "r²SCAN+U+rVV10 (U = 3 eV on Cu)", "starting_structure": "a calculated one from the Alexandria database"}, "ground_state": {"method": "r²SCAN+U+rVV10", "program": "dft", "energy_above_hull_meV_per_atom": 15, "magnetic_order": "ferromagnetic", "kind_of_order_is_decided_in_this_method": false}, "notes_on_the_results": {"notes": ["In 10²¹ V/m², Vzz comes out as −1.56 (asymmetry 0.86) at U. That isn't given as a value, since the f shell may be partly filled, and this calculation can't be relied on for which of its orbitals are filled.", "By Löwdin's projections, Cu's d orbitals hold 9.85 electrons, and dxy + dx²−y² − (dxz + dyz)/2 − dz² is −0.03, with z along the axis of Vzz. These counts move charge from anions to cations, so they compare only between sites with like neighbours, and to about 0.03 electron. A positive imbalance makes Vzz more positive, but uneven p orbitals, which aren't counted, often outweigh it.", "Where the asymmetry is near 1, Vzz's sign and axis say little.", "The remaining notes are on the crystal's structure and ground state.", "The magnetic order is undecided, since the lowest states are too close to rank with confidence."]}, "run_times": {"this_property": ["r²SCAN+U+rVV10 single point with electric field gradients (8 atoms, 240 k-points, spin-polarised): 63 s on 16 vCPUs (Intel Xeon).", "r²SCAN+U+rVV10 single point (8 atoms, 240 k-points, spin-polarised): 40 s on 16 vCPUs (Intel Xeon).", "Together these used 27 vCPU-minutes."]}}